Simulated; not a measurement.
{"material": "amorphous Zn₅₇Sn₄₃ oxide", "family": "amorphous oxide semiconductors", "design": {"base": "Zn", "second": "Sn", "second_percent": 43, "third": null, "third_percent": 0, "fourth": null, "fourth_percent": 0}, "nominal_atomic_percent": {"O": 58.85, "Sn": 17.7, "Zn": 23.46}, "method": "One cell of this glass, which learned potentials quenched from the melt and DFT then relaxed. One cell's values scatter about the glass's. Springs kept the hot anions from pairing. So fast a quench leaves more disorder than a real glass has, and the composition may really crystallise or unmix. VASP then calculated the cells in r²SCAN+rVV10 at one k-point, without spin. A cell counts as relaxed if no force is over 0.15 eV/Å. A learned potential proposes how the ions follow a strain or a field, and directions in which it slides are pinned. That can leave one cell's modulus a fifth too high. The moduli are Voigt's averages, an upper bound. Neighbours are counted within 1.32 times the cation's usual distance to its three nearest anions, and their means are over the cations. The mean bond length averages each kind of bond's median. The formation energy is from the elements' crystals and molecules, whose runs had their own cutoff and k-meshes, with no correction. The electrons' responses are plain r²SCAN's. ε∞ is from our DFT code, by perturbation theory on a 3×3×3 mesh, with the cells as VASP had relaxed them. The ions' part of κ is VASP's, with Born charges from a finite field at one k-point. The spectrum is VASP's, of independent electrons on a 3×3×3 mesh, with the empty bands raised by HSE06's shift. Tauc's line is fitted where α is 30,000 to 200,000 per cm, and no gap is given where it ends well below the cells' lowest transitions. The index is at 633 nm, from our DFT code's ε∞, with that spectrum's dispersion.", "check_against_measurements": {"summary": "Against measurements on dense films and bulk glasses of oxides and oxynitrides, this method's mean error, and its root-mean-square error in a change, were: density 1% low and 5% (45 cases); Young's modulus 18% low and 21% (29 cases); index 1% high and 3% (34 cases); dielectric constant κ 3% low and 37% (76 cases); Tauc gap 13% low and 23% (31 cases, and 1 with no value). Over amorphous materials of all sorts, they were 1% high and 2% for 50 bond lengths, and 1% high and 13% for 53 coordination numbers. No formation energy or thermal conductivity was compared. Those cases had ε∞ from VASP's finite field at one k-point, so the index and κ with our DFT code's ε∞ haven't been compared with measurements.", "properties": {"density": {"bar": "met", "least_change_taken_as_resolved": "12%"}, "Young's modulus": {"bar": "missed, with an error in a change of 21% (23% among films), against a bar of 11% and 64% for predicting no change", "least_change_taken_as_resolved": "26%"}, "refractive index": {"bar": "missed, with an error in a change of 4.1% among films, against a bar of 3.5% and 19% for predicting no change", "least_change_taken_as_resolved": "7%"}, "dielectric constant κ": {"bar": "missed, with an error in a change of 37% (45% among films), against a bar of 15% and 90% for predicting no change", "least_change_taken_as_resolved": "57%"}, "mean bond length": {"bar": "missed, with an error in a change of 2.7% among films, against a bar of 2% and 22% for predicting no change", "least_change_taken_as_resolved": "4%"}, "mean coordination number": {"bar": "missed, with an error in a change of 13% (15% among films), against a bar of 10% and 69% for predicting no change", "least_change_taken_as_resolved": "17%"}}}, "atoms_in_the_cell": {"O": 60, "Sn": 18, "Zn": 24}, "density_g_per_cm3": 6.243, "youngs_modulus_gpa": 108.071, "mean_coordination": 5.024, "mean_bond_length_angstrom": 2.034, "formation_energy_ev_per_atom": -1.685, "static_dielectric_constant": 16.303, "refractive_index": 2.135, "bulk_modulus_gpa": 96.678, "shear_modulus_gpa": 41.133, "electronic_dielectric_constant": 4.312, "hse06_gap_between_levels_at_gamma_ev": 2.311, "failures": [], "structure_from_the_learned_potential": {"cubic_cell_side_angstrom": 10.782, "positions_angstrom": {"O": [[5.757, 6.186, 7.576], [7.15, 3.885, 2.033], [2.793, 7.485, 4.571], [6.853, 3.703, 7.388], [4.087, 1.585, 2.753], [0.682, 7.302, 8.11], [5.709, 8.944, 7.678], [5.069, 9.113, 4.532], [0.508, 5.622, 10.008], [1.121, 3.872, 1.201], [7.419, 9.307, 9.618], [9.934, 0.718, 4.123], [6.943, 1.056, 3.458], [9.242, 1.862, 1.296], [4.523, 10.082, 10.209], [2.913, 0.584, 8.225], [4.44, 4.514, 2.109], [1.788, 2.357, 5.767], [9.681, 4.589, 7.584], [4.59, 7.112, 2.133], [2.932, 8.98, 6.794], [5.585, 1.259, 8.42], [6.388, 4.331, 10.291], [2.86, 7.901, 9.859], [8.642, 9.909, 1.418], [6.71, 0.718, 6.154], [8.318, 1.25, 8.944], [6.34, 1.489, 0.574], [9.224, 3.708, 10.191], [1.846, 6.258, 2.379], [2.979, 6.232, 7.156], [5.663, 7.137, 10.461], [10.387, 9.85, 9.434], [8.656, 10.008, 7.091], [4.185, 3.667, 7.265], [9.938, 6.101, 2.636], [0.38, 1.793, 9.18], [8.522, 6.926, 10.101], [3.752, 5.082, 10.147], [8.106, 5.58, 4.985], [2.094, 10.615, 4.435], [8.39, 7.12, 7.548], [0.887, 5.524, 5.647], [9.434, 1.925, 6.554], [7.99, 8.5, 4.29], [1.799, 4.073, 8.317], [10.115, 3.801, 4.108], [10.604, 8.092, 5.362], [0.113, 8.006, 0.447], [5.321, 6.443, 4.731], [4.187, 1.169, 5.573], [5.922, 9.254, 1.875], [0.069, 9.242, 2.927], [5.826, 3.455, 4.922], [0.913, 0.936, 1.242], [2.942, 4.308, 4.443], [3.184, 2.089, 10.726], [7.172, 6.501, 2.258], [0.573, 10.568, 6.71], [2.937, 9.416, 1.773]], "Sn": [[6.996, 10.648, 8.064], [0.028, 2.577, 0.189], [5.884, 5.533, 1.056], [2.473, 0.317, 6.344], [9.126, 8.818, 10.623], [9.818, 6.14, 8.725], [10.032, 0.511, 8.006], [5.514, 2.295, 6.651], [2.398, 4.276, 6.431], [1.535, 7.435, 6.211], [6.302, 7.921, 3.377], [2.304, 5.964, 9.115], [7.668, 2.89, 0.325], [6.792, 7.511, 8.776], [3.578, 5.927, 3.442], [10.124, 0.222, 2.208], [6.45, 5.126, 5.918], [4.438, 8.555, 0.634]], "Zn": [[1.381, 8.187, 1.95], [2.299, 2.266, 8.951], [8.759, 8.346, 6.112], [0.675, 5.082, 3.572], [3.771, 9.548, 8.539], [5.557, 0.187, 4.472], [6.908, 0.088, 1.745], [1.129, 8.722, 9.63], [8.421, 4.941, 3.108], [4.621, 7.937, 6.178], [2.853, 0.761, 1.483], [0.241, 5.814, 1.073], [8.609, 3.062, 8.052], [5.163, 4.606, 8.759], [9.589, 7.783, 3.449], [10.719, 2.303, 5.129], [3.069, 3.844, 0.792], [3.112, 2.295, 4.181], [3.252, 9.267, 3.74], [4.819, 1.234, 10.185], [8.25, 1.03, 5.054], [0.244, 9.957, 4.834], [9.744, 4.875, 5.728], [5.786, 2.71, 3.002]]}}, "structure_relaxed_by_dft": {"cubic_cell_side_angstrom": 10.746, "positions_angstrom": {"O": [[5.723, 6.188, 7.521], [7.145, 3.872, 1.978], [2.771, 7.468, 4.543], [6.833, 3.7, 7.35], [4.081, 1.554, 2.732], [0.67, 7.265, 8.09], [5.685, 8.929, 7.663], [5.053, 9.067, 4.534], [0.532, 5.556, 9.983], [1.109, 3.863, 1.3], [7.392, 9.272, 9.609], [9.895, 0.712, 4.113], [6.924, 1.061, 3.454], [9.203, 1.849, 1.274], [4.534, 10.06, 10.175], [2.911, 0.591, 8.209], [4.455, 4.483, 2.112], [1.78, 2.346, 5.754], [9.678, 4.56, 7.537], [4.579, 7.081, 2.11], [2.908, 8.957, 6.772], [5.561, 1.299, 8.407], [6.392, 4.322, 10.213], [2.867, 7.88, 9.822], [8.597, 9.871, 1.424], [6.697, 0.704, 6.156], [8.273, 1.289, 8.973], [6.293, 1.507, 0.585], [9.23, 3.759, 10.185], [1.859, 6.237, 2.338], [2.981, 6.227, 7.117], [5.644, 7.105, 10.413], [10.36, 9.844, 9.454], [8.627, 9.962, 7.152], [4.187, 3.69, 7.189], [9.912, 6.066, 2.637], [0.372, 1.806, 9.164], [8.492, 6.878, 10.089], [3.745, 5.058, 10.129], [8.075, 5.577, 4.953], [2.079, 10.601, 4.413], [8.358, 7.073, 7.533], [0.892, 5.507, 5.601], [9.393, 1.902, 6.54], [7.962, 8.485, 4.291], [1.806, 4.067, 8.271], [10.063, 3.76, 4.08], [10.548, 8.064, 5.358], [0.115, 7.949, 0.443], [5.289, 6.402, 4.692], [4.174, 1.154, 5.556], [5.901, 9.224, 1.872], [0.062, 9.203, 2.914], [5.825, 3.431, 4.883], [0.909, 0.933, 1.244], [2.912, 4.277, 4.389], [3.138, 2.1, 10.705], [7.167, 6.488, 2.237], [0.563, 10.533, 6.705], [2.929, 9.383, 1.765]], "Sn": [[6.954, 10.628, 8.076], [0.046, 2.594, 0.215], [5.888, 5.501, 1.038], [2.459, 0.314, 6.33], [9.092, 8.774, 10.606], [9.785, 6.08, 8.719], [9.995, 0.519, 8.01], [5.5, 2.285, 6.614], [2.386, 4.268, 6.383], [1.521, 7.415, 6.184], [6.287, 7.894, 3.366], [2.311, 5.947, 9.081], [7.658, 2.86, 0.261], [6.765, 7.485, 8.744], [3.565, 5.912, 3.419], [10.081, 0.221, 2.2], [6.421, 5.107, 5.881], [4.423, 8.524, 0.625]], "Zn": [[1.383, 8.157, 1.957], [2.29, 2.272, 8.921], [8.716, 8.334, 6.114], [0.704, 4.964, 3.473], [3.763, 9.515, 8.513], [5.545, 0.171, 4.46], [6.872, 0.097, 1.737], [1.125, 8.69, 9.594], [8.398, 4.898, 3.087], [4.595, 7.872, 6.181], [2.841, 0.736, 1.476], [0.203, 5.853, 1.053], [8.581, 3.062, 7.996], [5.141, 4.582, 8.718], [9.563, 7.737, 3.466], [10.681, 2.284, 5.117], [3.05, 3.841, 0.835], [3.094, 2.26, 4.152], [3.246, 9.253, 3.73], [4.774, 1.258, 10.162], [8.209, 1.065, 5.022], [0.231, 9.923, 4.822], [9.728, 4.895, 5.678], [5.758, 2.706, 2.947]]}}, "run_times": ["melt and quench on the learned potential PET-MAD-S 1.6 (100 atoms): 2,194 s on 16 vCPUs (Intel Xeon).", "r²SCAN response to a field in our DFT code, 4 runs (100 to 102 atoms): 27 to 34 s each on one H100."]}